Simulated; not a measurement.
{"formula": "Mg8CuIn2", "space_group": "Immm", "property": "plasma frequency and Fermi velocity", "method": {"name": "r²SCAN", "program": "The DFT code and BoltzTraP2 26.3.1", "known_error": "In our tests on 28 metals, its plasma frequencies missed the measured ones by 13% in the median and were mostly too high, most of all in the magnets Fe and FeSn, at 1.7 and 2.6 times the measured."}, "notes": ["The sums over the Fermi surface are at 300 K, without spin–orbit coupling. The plasma frequency is Drude's, unscreened. All electrons are taken to have one mean free path λ, which isn't calculated. Correlations that make electrons heavier are left out."], "caution": "Some of these results are doubtful; see the notes after them.", "structure": {"cell": {"a": 4.875, "b": 6.624, "c": 14.568}, "sites": [["Mg", "4g", 0, 0.2354, 0], ["Mg", "4i", 0, 0, 0.1837], ["Mg", "8l", 0, 0.2434, 0.3668], ["Cu", "2b", 0, 0.5, 0.5], ["In", "4j", 0.5, 0, 0.3205]], "relaxed_in": "r²SCAN", "starting_structure": "a calculated one from the Alexandria database"}, "values": {"plasma_frequency_eV": 5.38, "rms_fermi_velocity_1e5_m_per_s": 8.42, "resistivity_times_mean_free_path_1e-16_ohm_m2": 15.2, "lowest_plasma_frequency_eV": 5.17, "highest_plasma_frequency_eV": 5.5, "resistivity_times_mean_free_path_along_best_axis_1e-16_ohm_m2": 14.9, "resistivity_times_mean_free_path_along_worst_axis_1e-16_ohm_m2": 15.4}, "ground_state": {"method": "r²SCAN", "program": "dft", "energy_above_hull_meV_per_atom": 36, "magnetic_order": "none"}, "notes_on_the_results": {"notes": ["The plasma frequency is 5.50 eV along a, 5.47 along c and 5.17 along b, with a root mean square of 5.38. On their own k-mesh, these sums have 0.33 states per eV and atom at the Fermi level.", "The resistivity times λ is 14.9 × 10⁻¹⁶ Ω m² along a, 15.3 along b and 15.4 along c, with a harmonic mean of 15.2.", "A check of the slopes at some points suggests that the interpolation makes the plasma frequency about 3% too low."]}, "run_times": {"this_property": ["r²SCAN single point with band energies, 16 runs (11 atoms, 192 k-points): from 7 s (bands at 65 k-points) to 44 s (bands at 1,682 k-points) on 16 vCPUs, summing to 6.8 min.", "BoltzTraP2, band interpolation and Boltzmann transport, 5 runs (11 atoms): from 9 s (7 bands, 65 irreducible k-points) to 55 s (8 bands, 2,800 irreducible k-points) on 4 vCPUs (AMD EPYC), summing to 95 s.", "BoltzTraP2, band interpolation and Boltzmann transport (11 atoms, 8 bands, 8,410 irreducible k-points): 4.7 min on 32 vCPUs (AMD EPYC).", "Together these used 4.4 vCPU-hours."]}}